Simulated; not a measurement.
{"formula": "Tl3MgCd2F9", "space_group": "P-3m1", "property": "band gap", "method": {"name": "HSE06, without phonons or spin–orbit coupling, but for the values that name the coupling", "program": "dft", "known_error": "In our tests on ten halides of Tl or Pb, HSE06 without spin–orbit coupling missed the measured gap by 0.3 eV on average, either way."}, "notes": ["The change that spin–orbit coupling makes to the gap is from HSE06 made self-consistent with it.", "In our tests on five halides of Tl or Pb, HSE06's gap with the coupling was 0.4 to 1.0 eV narrower than the measured one."], "structure": {"cell": {"a": 6.057, "c": 7.425}, "sites": [["Tl", "1a", 0, 0, 0], ["Tl", "2d", "1/3", "2/3", 0.3269], ["Mg", "1b", 0, 0, 0.5], ["Cd", "2d", "1/3", "2/3", 0.8164], ["F", "3e", 0.5, 0, 0], ["F", "6i", 0.1558, 0.8442, 0.6542]], "relaxed_in": "r²SCAN", "starting_structure": "a calculated one from the Alexandria database"}, "values": {"band_gap_eV": 5.23, "gap_type": "indirect", "valence_top_at": "M", "conduction_bottom_at": "L", "least_direct_gap_eV": 5.28, "least_direct_gap_at": "L", "band_gap_with_spin_orbit_eV": 5.07, "least_direct_gap_with_spin_orbit_eV": 5.12}, "ground_state": {"method": "r²SCAN", "program": "dft", "energy_above_hull_meV_per_atom": 0, "band_gap_eV": 4.5, "band_gap_with_spin_orbit_eV": 4.33, "magnetic_order": "none"}, "run_times": {"this_property": ["HSE06 single point with band energies (15 atoms, 18 k-points, bands at 2 k-points): 10 s on 16 vCPUs (AMD EPYC).", "HSE06+SOC single point with band energies (15 atoms, 18 k-points, bands at 2 k-points): 96 s on 16 vCPUs (AMD EPYC).", "Together these used 28 vCPU-minutes."]}}